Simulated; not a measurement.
{"formula": "KCu2MoBr8", "space_group": "P-1", "property": "magnetic ground state among collinear orders", "method": {"name": "r²SCAN+U+rVV10 (U = 2.7 eV on Mo)", "program": "dft", "known_error": "On oxides and halides with a U in our tests, it told rightly whether a magnet has a net moment or is an antiferromagnet in 158 of 184, missed measured ordered moments by 0.3 μB on average, and gave an order to 10 of 11 that really have none. Its competing phases and elements may have used any of our builds. Put on one zero, their energies agreed within 0.13 meV per atom in nine of ten, but about one magnetic run in fifty ended in another state."}, "notes": ["The moments are spins alone, and a site's is that within a sphere whose radius is about 0.4 of its atom's shortest bond. That holds only a third to three quarters of a 4d or 5d ion's spin.", "A label such as Br2 counts that element's sites, in the structure's order.", "r²SCAN binds monovalent Cu in halides too weakly against divalent Cu and the metal, by 0.3 to 0.5 eV for each Cu atom in our tests against measurement. So it makes the real CuCl, CuBr and CuI unstable, and halides with less Cu too stable."], "caution": "Some of these results are doubtful; see the notes after them.", "structure": {"cell": {"a": 6.344, "b": 6.775, "c": 8.92, "alpha": 70.23, "beta": 79.91, "gamma": 83.48}, "sites": [["K", "1a", 0, 0, 0], ["Cu", "2i", 0.5645, 0.505, 0.7936], ["Mo", "1g", 0, 0.5, 0.5], ["Br", "2i", 0.1411, 0.4935, 0.7627], ["Br", "2i", 0.2763, 0.7701, 0.3178], ["Br", "2i", 0.2997, 0.2216, 0.4522], ["Br", "2i", 0.4859, 0.7594, 0.938]], "relaxed_in": "r²SCAN+U+rVV10 (U = 2.7 eV on Mo)", "starting_structure": "a calculated one from the Alexandria database"}, "values": {"magnetic_order": "antiferromagnetic", "kind_of_order_is_decided_in_this_method": true, "net_moment_μB_per_formula_unit": 0.0, "site_moments_μB": {"Cu": [0.49, -0.49], "Mo": [2.3, -2.3], "Br2": [0.08, -0.08], "Br3": [0.08, -0.08]}, "list_of_orders": [{"order": "the ground state's order (spins opposed in all of the Cu–Mo pairs at 3.49 Å, all of the Cu–Cu pairs at 3.59 Å, none of the Cu–Mo pairs at 4.80 Å and all of the Cu–Cu pairs at 6.64 Å)", "energy_meV_per_magnetic_atom": -10.2}, {"order": "spins opposed in all of the Cu–Mo pairs at 3.49 Å, all of the Cu–Cu pairs at 3.59 Å, all of the Cu–Mo pairs at 4.80 Å and all of the Cu–Cu pairs at 6.64 Å", "energy_meV_per_magnetic_atom": -9.2}, {"order": "spins opposed in all of the Cu–Mo pairs at 3.49 Å, none of the Cu–Cu pairs at 3.59 Å, none of the Cu–Mo pairs at 4.80 Å and all of the Cu–Cu pairs at 6.64 Å", "energy_meV_per_magnetic_atom": -7.7}, {"order": "Cu opposed to Mo (spins opposed in all of the Cu–Mo pairs at 3.49 Å, none of the Cu–Cu pairs at 3.59 Å, all of the Cu–Mo pairs at 4.80 Å and none of the Cu–Cu pairs at 6.64 Å)", "energy_meV_per_magnetic_atom": -5.9}, {"order": "parallel spins", "energy_meV_per_magnetic_atom": 0}]}, "ground_state": {"method": "r²SCAN+U+rVV10", "program": "dft", "energy_above_hull_meV_per_atom": 43}, "notes_on_the_results": {"notes": ["By their coarse meshes of k-points, the list's energies can be several meV off.", "The crystal's relaxation moved far from the starting structure.", "Spins are opposed in all of the Cu–Mo pairs at 3.46 Å and in all of the Cu–Cu pairs at 3.61 Å. The spins form alternating (1 0 −2) layers, 3.2 Å apart.", "This is the lowest state found from 21 collinear starts. The list's distances and energies, per Cu or Mo atom, are from rougher runs with fewer k-points, on the structure relaxed from parallel spins. With the two compared states relaxed and with the full k-points, this state lies 11.0 meV per Cu or Mo atom below parallel spins. The list leaves out further states, from −7.3 up.", "The gap in r²SCAN+U+rVV10 may be too narrow, but a U on Mo or W can also open a gap in a crystal that is really a metal."]}}